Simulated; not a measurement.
{"formula": "Ba2PdBi2", "space_group": "C2/m", "property": "plasma frequency and Fermi velocity", "method": {"name": "r²SCAN+rVV10", "program": "The DFT code and BoltzTraP2 26.3.1", "known_error": "In our tests on 28 metals, its plasma frequencies missed the measured ones by 13% in the median and were mostly too high, most of all in the magnets Fe and FeSn, at 1.7 and 2.6 times the measured."}, "notes": ["BoltzTraP2 interpolated the bands from 1543 irreducible k-points. The sums over the Fermi surface are at 300 K, without spin–orbit coupling. The plasma frequency is Drude's, unscreened. All electrons are taken to have one mean free path λ, which isn't calculated. Correlations that make electrons heavier are left out."], "values": {"plasma_frequency_eV": 1.92, "rms_fermi_velocity_1e5_m_per_s": 3.07, "resistivity_times_mean_free_path_1e-16_ohm_m2": 48.7, "lowest_plasma_frequency_eV": 1.54, "highest_plasma_frequency_eV": 2.27, "resistivity_times_mean_free_path_along_best_axis_1e-16_ohm_m2": 38.8, "resistivity_times_mean_free_path_along_worst_axis_1e-16_ohm_m2": 65.2}, "structure": {"cell": {"a": 12.256, "b": 5.028, "c": 12.381, "beta": 118.72}, "sites": [["Ba", "4i", 0.0084, 0, 0.3389], ["Ba", "4i", 0.1892, 0, 0.1194], ["Pd", "4i", 0.2746, 0, 0.6485], ["Bi", "4i", 0.3409, 0, 0.4463], ["Bi", "4i", 0.4923, 0, 0.1271]], "relaxed_in": "r²SCAN+rVV10", "starting_structure": "a calculated one from the Alexandria database"}, "ground_state": {"method": "r²SCAN+rVV10", "program": "dft", "energy_above_hull_meV_per_atom": 57, "magnetic_order": "none"}, "notes_on_the_results": {"notes": ["The plasma frequency is 2.27 eV along b, 1.87 at 20° from a and 1.54 at 20° from the normal to the ab plane, with a root mean square of 1.92. On their own k-mesh, these sums have 0.50 states per eV and atom at the Fermi level.", "The resistivity times λ is 38.8 × 10⁻¹⁶ Ω m² along b, 48.7 at 3° from [10−1] and 65.2 at 4° from [101], with a harmonic mean of 48.7."]}, "run_times": {"this_property": ["r²SCAN+rVV10 single point with band energies, 7 runs (10 atoms, 128 k-points): from 17 s (bands at 69 k-points) to 66 s (bands at 1,543 k-points) on 16 vCPUs (AMD EPYC), summing to 3.4 min.", "BoltzTraP2, band interpolation and Boltzmann transport, 4 runs (10 atoms, 5 bands): from 3 s (69 irreducible k-points) to 14 s (1,543 irreducible k-points) on 4 vCPUs (AMD EPYC), summing to 24 s.", "Together these used 55 vCPU-minutes."]}}